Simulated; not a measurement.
{"material": "amorphous AlPO₄ on SiGe₃", "family": "amorphous insulators on silicon, germanium and other cubic channels", "design": {"channel": "SiGe3", "host": "Al", "guest": "P", "share": 0.5, "nitrogen": 0}, "what": "one periodic stack of amorphous AlPO₄ and SiGe₃(001), with two interfaces", "formula": "Al23Ge64O108P23Si24", "method": "A stack is periodic, with two abrupt interfaces on SiGe₃(001), and has no native oxide, interlayer, hydrogen or fixed charge. The insulator has just enough extra anions to take the electrons of the faces' cut bonds. The channel is an unstrained, ordered cell of eight atoms, and not a random alloy. The insulator was melted and quenched between the faces by the learned potential PET-MAD, with every mass set to 25 u, under restraints that keep the channel whole, its back bonds free of anions, the anions apart and the film unpolarised. Then r²SCAN relaxed it for up to about eight steps at one k-point, with the channel's inner planes held, and lined up the two sides by the potentials at their atoms. The insulator's edges are medians over 6 cells of the glass alone, which PET-MAD quenched and r²SCAN relaxed. They are from PBE0 with 1/ε∞ of exact exchange, in one snapshot of PET-MAD's zero-point and 300 K vibrations. The channel's edges are HSE06's at r²SCAN's lattice, with the valence edge raised as spin–orbit coupling raises r²SCAN's. The code is our DFT code, but for the channel's lattice and spin–orbit shift and the glass's ε∞, which are VASP's.", "check_against_measurements": {"summary": "This method failed its check, against internal photoemission from one group on 12 channels and photoemission from seven groups on silicon. Between channels, a change in the insulator's conduction edge over the channel's valence edge was 0.68 eV off (root mean square), where 0.5 was allowed and predicting no change gives 0.70. A change of insulator was 0.69 eV off for electrons, against 0.64, and 0.87 for holes, against 0.92. Without silica, both were about twice as far off as predicting no change. Against internal photoemission, the conduction edges of insulators other than silica lay 0.5 eV too low on silicon, on average, and 0.5 eV too high on germanium. Barriers for holes were 0.7 eV too high on average, and Al₂O₃'s and HfO₂'s on silicon 0.9 to 2.3 eV too high. Nine of the alloy channels weren't compared, SiGe among them. The channel's gap, which the barrier for electrons subtracts, is unchecked, as are the density, the permittivity and the bonds.", "properties": {}}, "caveats": ["The potential feels no long-range field, and it sets where the ions near the interface end up, and so the interface's dipole. Melting eight pairs again in r²SCAN moved their mean barriers by up to 0.7 eV, and the standard errors leave that out.", "A stack has a gap if r²SCAN gives it over 0.3 eV at its one k-point. The others are averaged in, and the mean is unsound if they are the majority.", "By our own rule, a cell is partly crystallised if its cations' strongest Bragg peak is over half a perfect crystal's. Glassy ones have 0.15 to 0.4 of it, and some lie between.", "The hybrid's gaps of these glasses can miss those of real films by about 2 eV either way. Silica's is 9.9 eV against a measured 8.9 (Afanas'ev and Stesmans, 2000)."], "this_stack": {"electron_barrier_ev": 3.671, "hole_barrier_ev": 4.58, "r2scan_gap_at_one_k_point_ev": 0.386}, "mean_of_all_stacks": {"electron_barrier_ev": 3.928, "hole_barrier_ev": 4.32, "percent_with_a_gap": 50.0}, "partly_crystallised": false, "strongest_bragg_peak_of_the_cations": 0.212, "mean_atom_of_the_channel_faces": {"bonds_to_insulator_anions": 2.125, "bonds_to_insulator_cations": 0.188, "bonds_along_the_face": 0.0, "share_with_under_four_bonds": 0.062}, "largest_force_left_ev_angstrom": 0.076, "quench_ps": 13.8, "structure_from_learned_potential": {"lattice_angstrom": [[11.229, 0.0, 0.0], [0.0, 11.229, 0.0], [0.0, 0.0, 34.493]], "sites_fractional": [["Ge", 0.9795, 0.985, 0.4086], ["Ge", 0.2215, 0.244, 0.4123], ["Ge", 0.0076, 0.5252, 0.4036], ["Ge", 0.2203, 0.731, 0.4041], ["Ge", 0.5111, 0.0213, 0.4104], ["Ge", 0.7506, 0.2445, 0.3922], ["Ge", 0.5102, 0.5004, 0.4043], ["Ge", 0.7559, 0.7711, 0.411], ["Ge", 0.3657, 0.1282, 0.369], ["Ge", 0.3731, 0.6246, 0.3664], ["Ge", 0.8876, 0.1191, 0.3603], ["Ge", 0.8608, 0.6302, 0.3655], ["Si", 0.1299, 0.3892, 0.3664], ["Si", 0.1251, 0.8817, 0.3661], ["Si", 0.6264, 0.3836, 0.3601], ["Si", 0.6237, 0.886, 0.3673], ["Si", 0.2503, 0.0002, 0.3267], ["Si", 0.2532, 0.5014, 0.3253], ["Si", 0.7488, 0.9965, 0.3251], ["Si", 0.7514, 0.503, 0.3237], ["Ge", 0.0119, 0.2576, 0.3256], ["Ge", 0.9981, 0.7531, 0.3267], ["Ge", 0.496, 0.2503, 0.3261], ["Ge", 0.5027, 0.7558, 0.3277], ["Ge", 0.1264, 0.1236, 0.2849], ["Ge", 0.3736, 0.3764, 0.2849], ["Ge", 0.1264, 0.6236, 0.2849], ["Ge", 0.3736, 0.8764, 0.2849], ["Ge", 0.6264, 0.1236, 0.2849], ["Ge", 0.8736, 0.3764, 0.2849], ["Ge", 0.6264, 0.6236, 0.2849], ["Ge", 0.8736, 0.8764, 0.2849], ["Ge", 0.0014, 0.9986, 0.2433], ["Ge", 0.2486, 0.2514, 0.2433], ["Ge", 0.0014, 0.4986, 0.2433], ["Ge", 0.2486, 0.7514, 0.2433], ["Ge", 0.5014, 0.9986, 0.2433], ["Ge", 0.7486, 0.2514, 0.2433], ["Ge", 0.5014, 0.4986, 0.2433], ["Ge", 0.7486, 0.7514, 0.2433], ["Ge", 0.3736, 0.1236, 0.2026], ["Ge", 0.3736, 0.6236, 0.2026], ["Ge", 0.8736, 0.1236, 0.2026], ["Ge", 0.8736, 0.6236, 0.2026], ["Si", 0.1264, 0.3764, 0.2026], ["Si", 0.1264, 0.8764, 0.2026], ["Si", 0.6264, 0.3764, 0.2026], ["Si", 0.6264, 0.8764, 0.2026], ["Si", 0.2486, 0.9986, 0.1628], ["Si", 0.2486, 0.4986, 0.1628], ["Si", 0.7486, 0.9986, 0.1628], ["Si", 0.7486, 0.4986, 0.1628], ["Ge", 0.0014, 0.2514, 0.1628], ["Ge", 0.0014, 0.7514, 0.1628], ["Ge", 0.5014, 0.2514, 0.1628], ["Ge", 0.5014, 0.7514, 0.1628], ["Ge", 0.1264, 0.1236, 0.1221], ["Ge", 0.3736, 0.3764, 0.1221], ["Ge", 0.1264, 0.6236, 0.1221], ["Ge", 0.3736, 0.8764, 0.1221], ["Ge", 0.6264, 0.1236, 0.1221], ["Ge", 0.8736, 0.3764, 0.1221], ["Ge", 0.6264, 0.6236, 0.1221], ["Ge", 0.8736, 0.8764, 0.1221], ["Ge", 0.0034, 0.995, 0.0809], ["Ge", 0.2574, 0.2496, 0.078], ["Ge", 0.0121, 0.4873, 0.0832], ["Ge", 0.2523, 0.7502, 0.079], ["Ge", 0.5037, 0.9994, 0.0788], ["Ge", 0.7444, 0.2581, 0.0822], ["Ge", 0.491, 0.5095, 0.0802], ["Ge", 0.7508, 0.7496, 0.0785], ["Ge", 0.3785, 0.1232, 0.0349], ["Ge", 0.3629, 0.6185, 0.0338], ["Ge", 0.8687, 0.1221, 0.0452], ["Ge", 0.8807, 0.601, 0.045], ["Si", 0.1443, 0.3884, 0.0381], ["Si", 0.1284, 0.8782, 0.0388], ["Si", 0.6186, 0.3845, 0.0434], ["Si", 0.6308, 0.8808, 0.0366], ["Si", 0.2608, 0.9855, 0.9973], ["Si", 0.1959, 0.4948, 0.9795], ["Si", 0.7441, 0.0256, 0.9999], ["Si", 0.7474, 0.4924, 0.0035], ["Ge", 0.0005, 0.2551, 0.0127], ["Ge", 0.0233, 0.7128, 0.0069], ["Ge", 0.536, 0.2399, 0.998], ["Ge", 0.4773, 0.7788, 0.9958], ["P", 0.6154, 0.8415, 0.8174], ["Al", 0.2982, 0.7446, 0.8437], ["O", 0.6036, 0.3114, 0.477], ["O", 0.325, 0.6701, 0.8023], ["O", 0.9776, 0.2512, 0.9615], ["O", 0.8231, 0.9232, 0.754], ["O", 0.7435, 0.5477, 0.7712], ["P", 0.3532, 0.9908, 0.8685], ["O", 0.1225, 0.1626, 0.5178], ["O", 0.9938, 0.0101, 0.4634], ["O", 0.0114, 0.6058, 0.8832], ["O", 0.4512, 0.0778, 0.8497], ["P", 0.3694, 0.8407, 0.4633], ["O", 0.1986, 0.0508, 0.9616], ["O", 0.9344, 0.3596, 0.6393], ["Al", 0.7978, 0.8592, 0.7084], ["Al", 0.7856, 0.2582, 0.7431], ["O", 0.8851, 0.2695, 0.7037], ["O", 0.5556, 0.177, 0.7958], ["P", 0.4386, 0.0186, 0.6807], ["P", 0.0241, 0.7616, 0.6857], ["Al", 0.3788, 0.7586, 0.6483], ["O", 0.8918, 0.7551, 0.9731], ["O", 0.0238, 0.8772, 0.6615], ["O", 0.2802, 0.6989, 0.5327], ["Al", 0.9948, 0.0226, 0.6788], ["Al", 0.6562, 0.1681, 0.4628], ["O", 0.6716, 0.6872, 0.5086], ["O", 0.9615, 0.1462, 0.6484], ["O", 0.7514, 0.7784, 0.9234], ["O", 0.7466, 0.0804, 0.4891], ["Al", 0.2395, 0.1462, 0.9233], ["Al", 0.4578, 0.6423, 0.7814], ["Al", 0.9397, 0.3159, 0.4585], ["O", 0.8373, 0.9871, 0.8851], ["O", 0.1148, 0.6277, 0.42], ["O", 0.1378, 0.4962, 0.6157], ["O", 0.0367, 0.2705, 0.574], ["P", 0.7975, 0.4498, 0.8013], ["O", 0.8658, 0.515, 0.8325], ["Al", 0.6996, 0.0927, 0.6772], ["O", 0.6782, 0.842, 0.4551], ["O", 0.8305, 0.8517, 0.5104], ["O", 0.5134, 0.4907, 0.9065], ["O", 0.5636, 0.8497, 0.8585], ["Al", 0.8836, 0.503, 0.8844], ["O", 0.4644, 0.709, 0.7333], ["P", 0.91, 0.0259, 0.7638], ["O", 0.8034, 0.2663, 0.4402], ["O", 0.6429, 0.1413, 0.4106], ["O", 0.1187, 0.2328, 0.9077], ["O", 0.8432, 0.1406, 0.7721], ["O", 0.3763, 0.9019, 0.6709], ["O", 0.005, 0.8204, 0.9126], ["P", 0.4786, 0.3648, 0.4791], ["Al", 0.8674, 0.0047, 0.5028], ["O", 0.5212, 0.5049, 0.7634], ["O", 0.6733, 0.3737, 0.7308], ["O", 0.5149, 0.6989, 0.6633], ["P", 0.564, 0.7057, 0.7041], ["O", 0.8287, 0.6957, 0.4557], ["O", 0.5088, 0.0867, 0.4603], ["O", 0.7043, 0.6225, 0.9796], ["O", 0.3426, 0.0975, 0.5413], ["Al", 0.8825, 0.9089, 0.8357], ["O", 0.8505, 0.578, 0.9294], ["O", 0.8928, 0.7412, 0.6983], ["O", 0.2357, 0.0822, 0.6041], ["O", 0.329, 0.8994, 0.8376], ["O", 0.2466, 0.7857, 0.4522], ["O", 0.1168, 0.7481, 0.7151], ["O", 0.575, 0.9428, 0.7901], ["O", 0.9647, 0.9937, 0.8037], ["O", 0.5813, 0.7217, 0.8007], ["O", 0.9329, 0.0869, 0.5424], ["P", 0.7949, 0.6785, 0.9505], ["Al", 0.5437, 0.8652, 0.9091], ["P", 0.5527, 0.1634, 0.8392], ["O", 0.5406, 0.2744, 0.8633], ["P", 0.0417, 0.3214, 0.9281], ["O", 0.4324, 0.3909, 0.4356], ["O", 0.6695, 0.1392, 0.726], ["O", 0.4048, 0.9403, 0.9056], ["O", 0.9411, 0.2852, 0.5085], ["Al", 0.4044, 0.3818, 0.9312], ["O", 0.6754, 0.0994, 0.8516], ["O", 0.3926, 0.2749, 0.4959], ["O", 0.8336, 0.9874, 0.9654], ["O", 0.3308, 0.4732, 0.9669], ["O", 0.4181, 0.8849, 0.4235], ["O", 0.1335, 0.6267, 0.9812], ["O", 0.2486, 0.9018, 0.5654], ["P", 0.0055, 0.2026, 0.5374], ["P", 0.2298, 0.135, 0.6462], ["O", 0.4877, 0.5136, 0.839], ["O", 0.3481, 0.9433, 0.4904], ["O", 0.0379, 0.6574, 0.6517], ["O", 0.9636, 0.4601, 0.4465], ["O", 0.1927, 0.2643, 0.6404], ["O", 0.4847, 0.4867, 0.4994], ["O", 0.0638, 0.2271, 0.4375], ["Al", 0.6055, 0.4229, 0.8606], ["O", 0.8646, 0.3632, 0.7766], ["Al", 0.7091, 0.3304, 0.9331], ["O", 0.2492, 0.069, 0.8784], ["O", 0.3585, 0.885, 0.9881], ["O", 0.8763, 0.8726, 0.4051], ["P", 0.754, 0.769, 0.4851], ["O", 0.5572, 0.3215, 0.9524], ["O", 0.7844, 0.3898, 0.9734], ["O", 0.6857, 0.3914, 0.8176], ["O", 0.3618, 0.1282, 0.6633], ["O", 0.749, 0.8492, 0.8228], ["O", 0.9654, 0.7845, 0.844], ["O", 0.4488, 0.744, 0.4795], ["O", 0.4407, 0.9853, 0.5966], ["O", 1.0, 0.0372, 0.731], ["O", 0.7563, 0.1863, 0.9133], ["O", 0.5309, 0.7723, 0.9484], ["Al", 0.5467, 0.6246, 0.4834], ["O", 0.1552, 0.0635, 0.673], ["P", 0.4155, 0.5379, 0.8769], ["P", 0.1531, 0.6242, 0.6295], ["O", 0.2569, 0.1297, 0.4531], ["O", 0.4468, 0.0372, 0.7247], ["P", 0.641, 0.4962, 0.744], ["O", 0.5619, 0.0314, 0.6631], ["O", 0.6352, 0.9977, 0.9159], ["O", 0.6423, 0.5864, 0.7088], ["O", 0.8157, 0.9864, 0.6791], ["P", 0.2746, 0.7615, 0.5693], ["Al", 0.8747, 0.8849, 0.9307], ["O", 0.7303, 0.4235, 0.8921], ["Al", 0.1114, 0.1147, 0.4706], ["P", 0.8808, 0.2509, 0.6599], ["O", 0.1104, 0.4242, 0.9475], ["O", 0.2631, 0.6487, 0.654], ["P", 0.332, 0.0158, 0.5759], ["O", 0.1583, 0.7132, 0.5939], ["O", 0.5929, 0.5897, 0.4356], ["O", 0.1694, 0.7545, 0.8709], ["O", 0.9521, 0.3701, 0.9001], ["O", 0.7508, 0.2172, 0.6498], ["O", 0.3871, 0.6698, 0.8801], ["O", 0.3168, 0.4505, 0.887], ["Al", 0.3769, 0.1075, 0.4902], ["P", 0.7253, 0.0704, 0.8941], ["O", 0.3515, 0.2388, 0.9357], ["Al", 0.5675, 0.0661, 0.7575], ["O", 0.65, 0.8089, 0.7089], ["P", 0.0383, 0.7365, 0.878], ["Al", 0.0762, 0.3476, 0.6169], ["O", 0.6528, 0.1323, 0.9885], ["O", 0.3782, 0.7525, 0.5978]]}, "structure_after_r2scan": {"lattice_angstrom": [[11.229, 0.0, 0.0], [0.0, 11.229, 0.0], [0.0, 0.0, 34.493]], "sites_fractional": [["Ge", 0.9779, 0.9826, 0.4077], ["Ge", 0.22, 0.2391, 0.4109], ["Ge", 0.0072, 0.523, 0.4036], ["Ge", 0.2175, 0.7282, 0.4034], ["Ge", 0.5104, 0.0193, 0.4103], ["Ge", 0.7478, 0.2428, 0.3918], ["Ge", 0.5055, 0.496, 0.4047], ["Ge", 0.7538, 0.7693, 0.4101], ["Ge", 0.3627, 0.1231, 0.3689], ["Ge", 0.3717, 0.6228, 0.367], ["Ge", 0.8866, 0.1198, 0.3604], ["Ge", 0.8588, 0.6267, 0.3662], ["Si", 0.1305, 0.3912, 0.3666], ["Si", 0.1246, 0.8795, 0.3662], ["Si", 0.6246, 0.3829, 0.3609], ["Si", 0.6233, 0.8851, 0.3676], ["Si", 0.2483, 0.9982, 0.3259], ["Si", 0.2539, 0.5012, 0.3249], ["Si", 0.7487, 0.9959, 0.3249], ["Si", 0.7501, 0.5018, 0.3237], ["Ge", 0.0131, 0.2569, 0.3257], ["Ge", 0.9959, 0.7509, 0.3267], ["Ge", 0.494, 0.2487, 0.3264], ["Ge", 0.5024, 0.7546, 0.3276], ["Ge", 0.1264, 0.1236, 0.2849], ["Ge", 0.3736, 0.3764, 0.2849], ["Ge", 0.1264, 0.6236, 0.2849], ["Ge", 0.3736, 0.8764, 0.2849], ["Ge", 0.6264, 0.1236, 0.2849], ["Ge", 0.8736, 0.3764, 0.2849], ["Ge", 0.6264, 0.6236, 0.2849], ["Ge", 0.8736, 0.8764, 0.2849], ["Ge", 0.0014, 0.9986, 0.2433], ["Ge", 0.2486, 0.2514, 0.2433], ["Ge", 0.0014, 0.4986, 0.2433], ["Ge", 0.2486, 0.7514, 0.2433], ["Ge", 0.5014, 0.9986, 0.2433], ["Ge", 0.7486, 0.2514, 0.2433], ["Ge", 0.5014, 0.4986, 0.2433], ["Ge", 0.7486, 0.7514, 0.2433], ["Ge", 0.3736, 0.1236, 0.2026], ["Ge", 0.3736, 0.6236, 0.2026], ["Ge", 0.8736, 0.1236, 0.2026], ["Ge", 0.8736, 0.6236, 0.2026], ["Si", 0.1264, 0.3764, 0.2026], ["Si", 0.1264, 0.8764, 0.2026], ["Si", 0.6264, 0.3764, 0.2026], ["Si", 0.6264, 0.8764, 0.2026], ["Si", 0.2486, 0.9986, 0.1628], ["Si", 0.2486, 0.4986, 0.1628], ["Si", 0.7486, 0.9986, 0.1628], ["Si", 0.7486, 0.4986, 0.1628], ["Ge", 0.0014, 0.2514, 0.1628], ["Ge", 0.0014, 0.7514, 0.1628], ["Ge", 0.5014, 0.2514, 0.1628], ["Ge", 0.5014, 0.7514, 0.1628], ["Ge", 0.1264, 0.1236, 0.1221], ["Ge", 0.3736, 0.3764, 0.1221], ["Ge", 0.1264, 0.6236, 0.1221], ["Ge", 0.3736, 0.8764, 0.1221], ["Ge", 0.6264, 0.1236, 0.1221], ["Ge", 0.8736, 0.3764, 0.1221], ["Ge", 0.6264, 0.6236, 0.1221], ["Ge", 0.8736, 0.8764, 0.1221], ["Ge", 0.0026, 0.9945, 0.0815], ["Ge", 0.2556, 0.2494, 0.0786], ["Ge", 0.0089, 0.4897, 0.0834], ["Ge", 0.2514, 0.7487, 0.0789], ["Ge", 0.5029, 0.9987, 0.0784], ["Ge", 0.7445, 0.2572, 0.0824], ["Ge", 0.4887, 0.5108, 0.0804], ["Ge", 0.7482, 0.7494, 0.0783], ["Ge", 0.372, 0.1201, 0.035], ["Ge", 0.3514, 0.6091, 0.0335], ["Ge", 0.8609, 0.1132, 0.045], ["Ge", 0.8735, 0.5973, 0.0442], ["Si", 0.1383, 0.3861, 0.0389], ["Si", 0.1226, 0.8738, 0.0389], ["Si", 0.613, 0.3808, 0.0442], ["Si", 0.6234, 0.8739, 0.0352], ["Si", 0.2543, 0.9805, 0.9977], ["Si", 0.1863, 0.4873, 0.9806], ["Si", 0.7352, 0.02, 0.9998], ["Si", 0.7387, 0.4858, 0.0034], ["Ge", 0.9906, 0.2503, 0.015], ["Ge", 0.0171, 0.7067, 0.0065], ["Ge", 0.5304, 0.2355, 0.9992], ["Ge", 0.4655, 0.7697, 0.9959], ["P", 0.5918, 0.8292, 0.8164], ["Al", 0.2739, 0.7294, 0.8401], ["O", 0.6034, 0.3075, 0.4759], ["O", 0.3083, 0.6556, 0.7993], ["O", 0.9692, 0.2418, 0.9638], ["O", 0.8152, 0.8968, 0.752], ["O", 0.7337, 0.5278, 0.7695], ["P", 0.3301, 0.9761, 0.868], ["O", 0.1212, 0.1595, 0.5173], ["O", 0.9949, 0.0076, 0.4626], ["O", 0.9939, 0.5909, 0.8849], ["O", 0.4233, 0.0679, 0.8484], ["P", 0.3718, 0.8351, 0.4632], ["O", 0.1873, 0.0449, 0.9625], ["O", 0.9265, 0.3408, 0.6409], ["Al", 0.7797, 0.8394, 0.7064], ["Al", 0.7707, 0.2359, 0.7435], ["O", 0.8731, 0.2495, 0.705], ["O", 0.5342, 0.1618, 0.7948], ["P", 0.4259, 0.0028, 0.679], ["P", 0.0006, 0.733, 0.6865], ["Al", 0.3673, 0.7442, 0.6452], ["O", 0.8814, 0.7432, 0.9702], ["O", 0.0149, 0.8543, 0.6661], ["O", 0.256, 0.6893, 0.5299], ["Al", 0.9858, 0.0024, 0.6799], ["Al", 0.6574, 0.1641, 0.4623], ["O", 0.6723, 0.6805, 0.5084], ["O", 0.9513, 0.1266, 0.65], ["O", 0.7304, 0.777, 0.9249], ["O", 0.748, 0.075, 0.488], ["Al", 0.2237, 0.1351, 0.9226], ["Al", 0.4434, 0.622, 0.7811], ["Al", 0.9386, 0.311, 0.4576], ["O", 0.8153, 0.9764, 0.884], ["O", 0.107, 0.6322, 0.4203], ["O", 0.1289, 0.4827, 0.6151], ["O", 0.0292, 0.2621, 0.5739], ["P", 0.7805, 0.4311, 0.8012], ["O", 0.8512, 0.4957, 0.8319], ["Al", 0.6872, 0.0759, 0.6768], ["O", 0.6753, 0.8357, 0.4551], ["O", 0.8313, 0.8449, 0.5092], ["O", 0.4912, 0.4772, 0.9037], ["O", 0.5429, 0.8336, 0.858], ["Al", 0.8638, 0.4884, 0.8841], ["O", 0.4494, 0.6863, 0.7321], ["P", 0.897, 0.0017, 0.7636], ["O", 0.8021, 0.261, 0.4399], ["O", 0.641, 0.1379, 0.4101], ["O", 0.1066, 0.2299, 0.9089], ["O", 0.8261, 0.1142, 0.7718], ["O", 0.3654, 0.8853, 0.6691], ["O", 0.989, 0.8128, 0.9096], ["P", 0.4782, 0.3596, 0.4794], ["Al", 0.8676, 0.9973, 0.5014], ["O", 0.5108, 0.4871, 0.7626], ["O", 0.6612, 0.3551, 0.7293], ["O", 0.4997, 0.6791, 0.6616], ["P", 0.5479, 0.6861, 0.7027], ["O", 0.8263, 0.6892, 0.4545], ["O", 0.5091, 0.083, 0.4605], ["O", 0.6921, 0.6162, 0.9808], ["O", 0.3359, 0.0868, 0.541], ["Al", 0.8587, 0.8947, 0.8363], ["O", 0.8162, 0.5731, 0.9251], ["O", 0.8653, 0.7169, 0.6935], ["O", 0.2236, 0.0704, 0.6024], ["O", 0.3083, 0.8847, 0.837], ["O", 0.2493, 0.7826, 0.4511], ["O", 0.0807, 0.7047, 0.7183], ["O", 0.5441, 0.927, 0.789], ["O", 0.9496, 0.9684, 0.8036], ["O", 0.5648, 0.7069, 0.8], ["O", 0.9321, 0.0793, 0.5414], ["P", 0.776, 0.6727, 0.9497], ["Al", 0.5245, 0.8526, 0.9089], ["P", 0.5281, 0.15, 0.8383], ["O", 0.5176, 0.2625, 0.8615], ["P", 0.0279, 0.3155, 0.9301], ["O", 0.4284, 0.3859, 0.4366], ["O", 0.6535, 0.1203, 0.7258], ["O", 0.3859, 0.9277, 0.9046], ["O", 0.9395, 0.2787, 0.5075], ["Al", 0.3896, 0.3659, 0.9297], ["O", 0.6489, 0.0848, 0.8515], ["O", 0.3954, 0.2686, 0.4974], ["O", 0.8224, 0.9807, 0.9648], ["O", 0.3157, 0.4557, 0.9646], ["O", 0.4284, 0.8763, 0.4244], ["O", 0.1266, 0.6219, 0.9806], ["O", 0.2341, 0.8906, 0.5638], ["P", 0.0025, 0.1958, 0.5365], ["P", 0.2174, 0.1185, 0.645], ["O", 0.4656, 0.501, 0.8368], ["O", 0.3476, 0.9397, 0.4894], ["O", 0.0209, 0.6391, 0.6499], ["O", 0.9644, 0.4549, 0.4461], ["O", 0.1801, 0.2483, 0.6411], ["O", 0.4851, 0.4808, 0.5], ["O", 0.0639, 0.223, 0.4362], ["Al", 0.5836, 0.4104, 0.8599], ["O", 0.8447, 0.3375, 0.7784], ["Al", 0.6948, 0.3196, 0.9329], ["O", 0.2239, 0.0509, 0.8786], ["O", 0.3538, 0.8834, 0.9873], ["O", 0.8728, 0.873, 0.4074], ["P", 0.7533, 0.7625, 0.4842], ["O", 0.544, 0.3138, 0.9526], ["O", 0.7731, 0.3847, 0.9722], ["O", 0.6649, 0.3807, 0.8171], ["O", 0.3499, 0.1122, 0.6615], ["O", 0.724, 0.8493, 0.82], ["O", 0.9206, 0.7585, 0.8454], ["O", 0.4452, 0.7383, 0.4823], ["O", 0.4263, 0.967, 0.5961], ["O", 0.99, 0.0191, 0.7318], ["O", 0.7362, 0.1744, 0.9123], ["O", 0.5097, 0.7563, 0.9473], ["Al", 0.5458, 0.6199, 0.4839], ["O", 0.1454, 0.0421, 0.6712], ["P", 0.3901, 0.5215, 0.8743], ["P", 0.1386, 0.6121, 0.6283], ["O", 0.2585, 0.1303, 0.4527], ["O", 0.4301, 0.022, 0.723], ["P", 0.6292, 0.4777, 0.7426], ["O", 0.5497, 0.0166, 0.662], ["O", 0.6139, 0.9862, 0.9161], ["O", 0.629, 0.568, 0.7073], ["O", 0.802, 0.9689, 0.6789], ["P", 0.2563, 0.749, 0.567], ["Al", 0.861, 0.8749, 0.9309], ["O", 0.7103, 0.4084, 0.8908], ["Al", 0.1121, 0.1119, 0.47], ["P", 0.8717, 0.232, 0.6611], ["O", 0.0917, 0.4216, 0.949], ["O", 0.2466, 0.6416, 0.6531], ["P", 0.3202, 0.0024, 0.5746], ["O", 0.1412, 0.7011, 0.5927], ["O", 0.5867, 0.5873, 0.4358], ["O", 0.1369, 0.7434, 0.8621], ["O", 0.9317, 0.3595, 0.9034], ["O", 0.7418, 0.2005, 0.6501], ["O", 0.3556, 0.652, 0.8778], ["O", 0.2957, 0.431, 0.8845], ["Al", 0.3773, 0.1029, 0.4902], ["P", 0.7032, 0.0584, 0.8937], ["O", 0.344, 0.2206, 0.9315], ["Al", 0.5468, 0.0511, 0.7567], ["O", 0.6312, 0.7915, 0.7076], ["P", 0.012, 0.7214, 0.876], ["Al", 0.0666, 0.3351, 0.6172], ["O", 0.6453, 0.128, 0.988], ["O", 0.3617, 0.7351, 0.5947]]}, "definitions": "The barrier for holes is the channel's valence edge less the insulator's, and that for electrons is the insulator's conduction edge less the channel's. By our own rule, the glass's valence edge passes over one filled level for every 20 anions, which in oxides usually puts it 0.2 to 0.7 eV under the highest, and with nitrogen can put it further. Its conduction edge passes over up to as many empty levels that are spread over fewer than ten atoms.", "run_times": ["r²SCAN and HSE06 on the channel's crystal in our DFT code (8 atoms): 227 s on 16 vCPUs (AMD EPYC).", "melt, quench and vibrations of the glass with PET-MAD, 6 runs (114 atoms): 1,860 to 2,666 s each on 4 vCPUs (AMD EPYC, Intel Xeon).", "r²SCAN relaxation of the glass in our DFT code, 6 runs (114 atoms): 264 to 468 s each on 16 vCPUs (AMD EPYC, Intel Xeon).", "levels of the glass in our DFT code, once with HSE06 and twice with dielectric-dependent PBE0, 6 runs (114 atoms): 201 to 422 s each on 16 vCPUs (AMD EPYC).", "melt and quench of the insulator on the channel with PET-MAD, 10 runs (242 atoms): 917 to 1,650 s each on 16 vCPUs (AMD EPYC).", "r²SCAN relaxation of the stack in our DFT code, 10 runs (242 atoms): 209 to 518 s each on 16 vCPUs (AMD EPYC, Intel Xeon)."]}